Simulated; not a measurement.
{"material": "amorphous SiO₂/largely crystalline HfO₂ with an oxide layer of 50% Ag and 50% Y, at 10.9×10¹⁴ cations/cm²", "family": "thinner and thicker dipole layers between amorphous silica and largely crystalline hafnia", "design": {"dopant": "Ag", "codopant": "Y", "share": 50, "cations": 12}, "added_cations_1e14_per_cm2": {"Ag": 5.44, "Y": 5.44}, "method": "Learned potentials made this structure. NEP89 quenched the two films, and PET-MAD relaxed them, and then, with every mass set to 25 u, melted the middle of the stack at 5000 K, held it at 3200 K for 4.5 ps, cooled it to 1400 K in 9 ps and then to 100 K, and relaxed it. r²SCAN at 500 eV (PAW, Γ point, dipole correction) then relaxed it for up to 12 steps, towards 0.12 eV/Å. Atoms tagged 0 stayed where the potentials put them, and those tagged 2 moved as one body. The undoped stacks' and crystalline oxides' values were calculated beforehand in the DFT code, with the same PAW files. A threshold shift is the vacuum step of a blank, which is the same stack with a layer of HfO₂, less this stack's. The blank's layer has as many cations as this one. What HSE06 adds to the blank is taken from a blank with eight. No cell was tested for whether bonds still join the silica to the hafnia.", "check_against_measurements": "At this dose the method failed its check. With La, Al and Y, mean shifts from the blank were 0.37 V off, where predicting no shift gives 0.29, though the three came out in the measured order. From the stack with no layer, which wasn't the check's zero, they were 0.20 V off. The measured values were interpolated or scaled from other doses, and the other elements and quantities are unchecked at this one. No measured shift was compared for Ag. Measured with Y alone, in other stacks: −0.14 V for 0.1 nm of its oxide, and −0.22 V for 0.7 nm (Zheng et al., IEEE Transactions on Electron Devices, 2022).", "limits": "There is no silicon channel, gate metal or fixed charge, and the layer was put at the interface by hand. The potentials have no explicit long-range electrostatics. PET-MAD's energies favour large dipoles more than r²SCAN's do, so it probably exaggerates differences between layers. The slab's free faces can set its gap. The melt's height is fixed by an assumed volume for each oxide, which the added thickness mostly repeats.", "note": "This is one small glass. Its step scatters from glass to glass by 0.6 to 1.2 V, depending on the layer, so only the mean of many is a prediction. A state's shares are as the DFT code divides it among the atoms, and another division would give other shares.", "zero_of_the_shifts": "The blank only adds HfO₂ to HfO₂, which should shift nothing, yet its vacuum step lies 0.41 ± 0.05 V from that of the stack with no layer, for an unknown cause. So the zero of these shifts is unsure by about that much, and those from the blank were mostly more negative than the measured ones.", "threshold_shift_of_all_cells_V": {"mean": -1.019, "standard_error": 0.088, "cells": 117, "mean_from_the_stack_with_no_layer": -0.579}, "r2SCAN": {"vacuum_step_hafnia_less_silica_eV": -0.499, "slab_gap_eV": 1.298, "highest_filled_state_shares": {"Si": 0.0, "O": 0.44, "Hf": 0.02, "Y": 0.01, "Ag": 0.53}, "lowest_empty_state_shares": {"Si": 0.03, "O": 0.31, "Hf": 0.0, "Y": 0.0, "Ag": 0.66}, "threshold_shift_V": -0.206, "largest_force_left_eV_per_angstrom": 0.109, "dopants": {"Ag": {"effective_coordination_number": 2.61, "oxygen_bond_angstrom": 2.275, "share_of_its_oxygens_on_Si": 0.5, "share_of_its_oxygens_on_Hf": 0.5}, "Y": {"effective_coordination_number": 5.82, "oxygen_bond_angstrom": 2.271, "share_of_its_oxygens_on_Si": 0.21, "share_of_its_oxygens_on_Hf": 0.75}}, "Si_O_Si_bridges": 43, "oxygens_on_one_Si": 10, "O_O_bonds": 0}, "structure_from_the_learned_potentials": {"cell_angstrom": [10.5, 10.5, 30.0], "elements": "Si Si O O Si O Si O O O O O Si O O O Si O O O O Si O O Si O O O O O Si O O O O O O Si O O Si O O O Si O O O O O O Si O Si O O O Si O Si Si O Si Si Si Si Si O Si O Si O O O O Hf O Hf O O Hf O O Hf Hf Hf O Hf Hf O Hf O O O O O O O O Hf Hf O O O Hf Hf O Hf O O O O O Hf O O Hf Hf O O O Hf O O O O O Hf O O O Hf Hf O O O O Hf Hf Hf O O O O O Y O Ag O Y Y Ag Y Ag O Y O O O O O Ag O O Ag O Ag Y", "tags": "111011001010100101001111001110011000111011100111001000000111101000000110222122221111121121111222212122212212221121122211112111211122212211212121111111111111111111111111", "positions_angstrom": [[2.184, 5.885, 12.724], [10.137, 5.634, 10.804], [9.73, 7.164, 10.173], [8.092, 8.083, 7.85], [0.193, 2.982, 9.19], [5.414, 8.022, 12.464], [3.524, 4.917, 7.875], [3.116, 3.634, 6.931], [0.767, 6.064, 11.88], [4.098, 6.416, 5.383], [2.275, 3.24, 15.585], [0.769, 2.7, 5.954], [0.732, 6.875, 15.159], [2.774, 8.664, 6.353], [2.64, 6.227, 7.516], [7.23, 1.253, 10.042], [5.498, 5.743, 6.016], [0.308, 4.512, 9.815], [1.29, 6.825, 5.427], [4.812, 10.078, 5.947], [4.379, 8.044, 9.995], [4.873, 3.544, 10.016], [2.251, 4.315, 13.129], [4.369, 3.438, 11.531], [6.309, 0.128, 6.141], [5.06, 5.32, 7.522], [5.639, 9.644, 14.373], [3.52, 6.325, 11.871], [3.684, 4.493, 9.418], [6.863, 2.955, 7.585], [2.055, 2.389, 6.91], [5.049, 2.192, 9.131], [2.419, 9.552, 10.783], [10.346, 6.828, 7.769], [1.585, 2.335, 8.468], [8.13, 5.674, 8.863], [3.656, 2.128, 13.622], [6.241, 0.687, 11.24], [4.88, 0.03, 10.696], [6.619, 6.899, 5.959], [2.269, 2.939, 13.986], [10.186, 1.966, 10.299], [6.165, 6.324, 10.757], [3.594, 10.123, 8.382], [2.75, 7.057, 6.122], [8.635, 5.131, 11.286], [6.461, 3.974, 10.066], [7.107, 10.036, 11.996], [6.418, 1.572, 5.382], [9.166, 7.465, 5.528], [1.033, 1.886, 13.85], [3.431, 10.082, 6.776], [10.021, 4.987, 6.017], [7.791, 7.989, 6.242], [2.642, 0.963, 6.412], [6.151, 4.342, 5.408], [6.517, 0.387, 7.726], [4.833, 7.131, 11.271], [1.999, 6.814, 14.05], [3.794, 9.572, 9.929], [4.953, 2.874, 12.935], [9.66, 3.036, 7.937], [7.333, 5.304, 10.27], [9.029, 7.041, 8.689], [10.364, 6.546, 6.158], [6.956, 3.012, 5.951], [6.589, 1.735, 8.612], [8.534, 3.008, 5.555], [9.867, 3.431, 6.363], [5.527, 3.974, 13.941], [6.48, 9.013, 13.186], [7.341, 9.453, 5.689], [6.172, 7.267, 24.612], [8.564, 9.016, 22.604], [3.364, 0.266, 24.559], [5.758, 3.789, 18.829], [5.842, 2.017, 22.801], [9.981, 0.263, 23.09], [6.171, 0.267, 24.612], [3.314, 9.017, 22.602], [5.751, 5.009, 15.69], [9.703, 9.084, 18.771], [1.664, 5.729, 19.144], [3.178, 2.176, 20.465], [0.283, 7.213, 18.498], [7.315, 9.016, 24.189], [7.453, 6.053, 15.271], [8.586, 1.826, 20.42], [4.73, 7.266, 23.085], [4.46, 9.084, 18.674], [3.342, 9.112, 20.332], [1.854, 3.771, 20.915], [9.618, 5.417, 18.952], [5.842, 5.516, 22.8], [3.314, 2.018, 22.603], [0.922, 0.263, 24.615], [3.314, 5.52, 22.603], [2.306, 2.924, 18.654], [8.612, 3.767, 24.564], [8.407, 5.686, 20.534], [2.067, 5.514, 24.19], [6.171, 3.768, 24.614], [0.592, 9.015, 22.802], [4.594, 3.69, 16.799], [7.316, 5.516, 24.19], [2.067, 2.014, 24.19], [4.26, 5.302, 18.818], [7.316, 2.015, 24.19], [0.922, 3.764, 24.618], [3.362, 3.766, 24.558], [9.91, 7.279, 20.929], [4.007, 7.257, 20.924], [8.563, 2.017, 22.606], [0.515, 3.814, 19.316], [10.366, 5.542, 15.012], [3.363, 7.267, 24.561], [9.979, 7.264, 23.09], [4.73, 3.767, 23.086], [4.54, 0.249, 20.931], [9.532, 3.708, 20.908], [6.831, 4.664, 20.221], [3.194, 5.394, 20.512], [0.591, 5.514, 22.803], [7.452, 0.044, 20.405], [1.379, 0.606, 17.217], [1.658, 8.637, 19.241], [0.591, 2.015, 22.805], [8.3, 7.798, 15.595], [4.47, 3.78, 20.942], [10.086, 1.907, 19.006], [0.923, 7.264, 24.615], [2.068, 9.013, 24.189], [9.979, 3.764, 23.091], [2.122, 0.441, 20.249], [8.612, 7.267, 24.565], [8.613, 0.265, 24.563], [4.463, 6.44, 16.062], [8.639, 8.94, 20.506], [4.731, 0.268, 23.087], [0.636, 0.047, 19.0], [5.842, 9.017, 22.799], [9.914, 0.21, 20.939], [8.563, 5.518, 22.605], [6.86, 4.69, 17.398], [1.443, 6.957, 16.685], [4.946, 8.816, 16.261], [8.701, 2.678, 15.889], [5.797, 7.046, 18.685], [7.88, 8.372, 13.658], [5.861, 0.306, 18.977], [2.731, 5.072, 17.125], [0.914, 0.288, 10.097], [0.212, 2.133, 16.056], [6.943, 1.528, 16.098], [0.428, 3.96, 17.273], [3.451, 1.813, 17.019], [9.355, 7.06, 17.107], [5.15, 0.488, 16.789], [6.041, 1.776, 12.423], [4.568, 2.035, 18.964], [7.182, 2.246, 19.072], [10.002, 8.43, 12.537], [10.325, 8.206, 14.841], [7.408, 7.431, 20.16], [9.236, 0.676, 11.866], [6.964, 8.636, 16.764], [1.778, 0.209, 12.627], [8.977, 4.817, 16.617]]}, "structure_after_r2SCAN": {"cell_angstrom": [10.5, 10.5, 30.0], "elements": "Si Si O O Si O Si O O O O O Si O O O Si O O O O Si O O Si O O O O O Si O O O O O O Si O O Si O O O Si O O O O O O Si O Si O O O Si O Si Si O Si Si Si Si Si O Si O Si O O O O Hf O Hf O O Hf O O Hf Hf Hf O Hf Hf O Hf O O O O O O O O Hf Hf O O O Hf Hf O Hf O O O O O Hf O O Hf Hf O O O Hf O O O O O Hf O O O Hf Hf O O O O Hf Hf Hf O O O O O Y O Ag O Y Y Ag Y Ag O Y O O O O O Ag O O Ag O Ag Y", "tags": "111011001010100101001111001110011000111011100111001000000111101000000110222122221111121121111222212122212212221121122211112111211122212211212121111111111111111111111111", "positions_angstrom": [[2.327, 5.811, 12.626], [10.2, 5.626, 10.787], [9.758, 7.145, 10.161], [8.092, 8.083, 7.85], [0.201, 2.971, 9.187], [5.57, 7.976, 12.399], [3.524, 4.917, 7.875], [3.116, 3.634, 6.931], [0.888, 6.016, 11.816], [4.098, 6.416, 5.383], [2.594, 3.179, 15.504], [0.769, 2.7, 5.954], [1.046, 6.868, 15.062], [2.774, 8.664, 6.353], [2.64, 6.227, 7.516], [7.314, 1.249, 9.982], [5.498, 5.743, 6.016], [0.339, 4.508, 9.77], [1.29, 6.825, 5.427], [4.812, 10.078, 5.947], [4.472, 8.044, 9.948], [4.916, 3.525, 9.987], [2.402, 4.241, 13.046], [4.474, 3.353, 11.504], [6.309, 0.128, 6.141], [5.06, 5.32, 7.522], [5.946, 9.596, 14.263], [3.641, 6.262, 11.751], [3.711, 4.471, 9.411], [6.863, 2.955, 7.585], [2.055, 2.389, 6.91], [5.052, 2.173, 9.102], [2.526, 9.549, 10.791], [10.346, 6.828, 7.769], [1.585, 2.335, 8.468], [8.13, 5.674, 8.863], [3.886, 2.055, 13.577], [6.394, 0.605, 11.184], [5.0, 0.005, 10.648], [6.619, 6.899, 5.959], [2.496, 2.878, 13.925], [10.222, 1.962, 10.315], [6.234, 6.284, 10.696], [3.594, 10.123, 8.382], [2.75, 7.057, 6.122], [8.705, 5.09, 11.267], [6.516, 3.927, 10.039], [7.297, 9.941, 11.857], [6.418, 1.572, 5.382], [9.166, 7.465, 5.528], [1.274, 1.805, 13.837], [3.431, 10.082, 6.776], [10.021, 4.987, 6.017], [7.791, 7.989, 6.242], [2.642, 0.963, 6.412], [6.151, 4.342, 5.408], [6.517, 0.387, 7.726], [4.936, 7.114, 11.213], [2.262, 6.785, 13.918], [3.882, 9.567, 9.913], [5.161, 2.801, 12.865], [9.66, 3.036, 7.937], [7.393, 5.253, 10.268], [9.029, 7.041, 8.689], [10.364, 6.546, 6.158], [6.956, 3.012, 5.951], [6.589, 1.735, 8.612], [8.534, 3.008, 5.555], [9.867, 3.431, 6.363], [5.793, 3.924, 13.793], [6.729, 8.914, 13.071], [7.341, 9.453, 5.689], [6.689, 7.124, 24.425], [9.081, 8.873, 22.418], [3.881, 0.123, 24.372], [6.199, 3.656, 18.679], [6.36, 1.874, 22.614], [10.498, 0.12, 22.903], [6.688, 0.124, 24.425], [3.831, 8.875, 22.415], [6.107, 4.932, 15.542], [10.17, 8.978, 18.598], [2.105, 5.614, 19.002], [3.635, 2.061, 20.288], [0.682, 7.098, 18.38], [7.832, 8.873, 24.002], [7.802, 5.946, 15.117], [9.076, 1.694, 20.223], [5.247, 7.124, 22.898], [4.906, 8.959, 18.488], [3.831, 8.974, 20.167], [2.33, 3.637, 20.752], [10.041, 5.297, 18.798], [6.36, 5.373, 22.613], [3.831, 1.875, 22.416], [1.439, 0.12, 24.428], [3.831, 5.377, 22.416], [2.745, 2.826, 18.465], [9.129, 3.625, 24.377], [8.851, 5.563, 20.378], [2.584, 5.371, 24.003], [6.688, 3.625, 24.427], [1.109, 8.872, 22.615], [4.977, 3.591, 16.616], [7.834, 5.373, 24.003], [2.584, 1.872, 24.003], [4.72, 5.189, 18.645], [7.833, 1.873, 24.003], [1.439, 3.622, 24.431], [3.879, 3.624, 24.371], [10.404, 7.154, 20.719], [4.511, 7.119, 20.736], [9.08, 1.875, 22.419], [0.971, 3.721, 19.164], [10.602, 5.599, 14.84], [3.88, 7.124, 24.374], [10.496, 7.121, 22.903], [5.248, 3.625, 22.899], [5.053, 0.091, 20.743], [10.02, 3.566, 20.727], [7.303, 4.524, 20.044], [3.673, 5.277, 20.333], [1.108, 5.372, 22.616], [7.949, -0.08, 20.204], [1.896, 0.438, 17.083], [2.12, 8.497, 19.115], [1.108, 1.872, 22.618], [8.668, 7.674, 15.45], [4.953, 3.645, 20.745], [10.556, 1.77, 18.774], [1.44, 7.122, 24.428], [2.585, 8.87, 24.002], [10.496, 3.621, 22.904], [2.621, 0.311, 20.1], [9.13, 7.124, 24.378], [9.13, 0.122, 24.376], [4.822, 6.354, 15.92], [9.113, 8.819, 20.335], [5.248, 0.125, 22.9], [1.141, -0.111, 18.86], [6.359, 8.874, 22.612], [10.415, 0.084, 20.75], [9.08, 5.376, 22.418], [7.247, 4.578, 17.226], [1.806, 6.866, 16.548], [5.308, 8.723, 16.147], [9.111, 2.579, 15.75], [6.312, 6.93, 18.462], [8.139, 8.253, 13.498], [6.321, 0.187, 18.81], [3.14, 4.98, 16.984], [0.983, 0.3, 10.194], [0.593, 2.005, 16.116], [7.368, 1.438, 15.948], [0.808, 3.91, 17.13], [3.891, 1.706, 16.836], [9.716, 6.97, 16.992], [5.591, 0.389, 16.641], [6.236, 1.694, 12.364], [5.012, 1.908, 18.778], [7.642, 2.127, 18.915], [10.3, 8.549, 12.524], [10.676, 8.244, 14.775], [7.875, 7.312, 20.028], [9.386, 0.741, 12.026], [7.344, 8.518, 16.605], [1.974, 0.101, 12.684], [9.35, 4.726, 16.472]]}, "run_times": ["melt and quench of 2 cells with the learned potential PET-MAD, 64 runs (168 atoms): 2,908 to 5,626 s each on 4 vCPUs (AMD EPYC, Intel Xeon).", "r²SCAN relaxation, 120 runs (168 atoms): 112 to 866 s each on 16 vCPUs (AMD EPYC, Intel Xeon).", "HSE06 single point, 4 runs (168 atoms): 666 to 1,757 s each on 16 vCPUs (AMD EPYC, Intel Xeon)."]}